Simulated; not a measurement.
{"formula": "SrGeO3", "space_group": "Pm-3m", "property": "the electronic and static permittivities, Born charges and optical vibrations at Γ", "method": {"name": "the dielectric response, starting from the crystal as relaxed in HSE06", "program": "our DFT code", "run_in": "HSE06", "as_run": ["Our DFT code calculated the response to a field and the vibrations at Γ by perturbation theory in HSE06, for the relaxed crystal."], "by_quantity": ["birefringence: HSE06, of the electrons alone, at long wavelengths; in size", "refractive index: HSE06, of the electrons alone, at long wavelengths"], "in_general": "Perturbation theory gives the electronic permittivity and, except in most magnets, the Born charges. Where it can't take the ground state's functional, another stands in. Harmonic vibrations give the ions' part. Against measurements, r²SCAN's electronic permittivity was typically 5% off (HSE06's 2%), at worst 31% high or 66% low, and the top frequency 3%. Across 120 crystals, r²SCAN's static permittivity was typically 4% off below 20, and 21% above. Our DFT code gives the electrons' response and force constants. A repeat uses VASP. Our own scripts take slopes where runs give only forces or Berry phases, impose symmetry and sum rules, find the modes, and apply Gonze and Lee's formulas."}, "notes": ["Our DFT code calculated the response to a field and the vibrations at Γ by perturbation theory in HSE06, for the relaxed crystal."], "values": {"electronic_permittivity": 3.99, "static_permittivity": 20.9, "refractive_index": 1.997, "birefringence": 0, "lowest_optical_vibration_at_Γ_in_cm⁻¹": 176, "highest_vibration_at_Γ_without_the_longitudinal_shift_in_cm⁻¹": 625, "highest_vibration_at_Γ_with_the_longitudinal_shift_in_cm⁻¹": 760}, "structure": {"cell": {"a": 3.797}, "sites": [["Sr", "1a", 0, 0, 0], ["Ge", "1b", 0.5, 0.5, 0.5], ["O", "3c", 0, 0.5, 0.5]], "relaxed_in": "HSE06", "starting_structure": "a measured one from the Crystallography Open Database"}, "notes_on_the_results": {"notes": ["Electronic permittivity ε∞, with the ions held: 3.99. Well below the gap and above the vibrations, the mean gives a refractive index of 1.997.", "Born charges in e, as means over directions: Sr +2.57, Ge +4.55, O −2.37 (principal values −3.54, −1.79 and −1.79).", "Static permittivity, with the ions free and the cell held: 20.9. Of the 16.9 that the ions add to the mean, 11.9 comes from the vibration at 274 cm⁻¹ (kinetic energy 62% O and 38% Ge) and 4.02 from that at 176 cm⁻¹ (58% Sr, 24% Ge and 18% O). The polar vibrations' mean frequency, weighted by what each adds and taken over inverse squares, is 241 cm⁻¹.", "Optical vibrations at Γ, without the longitudinal shift, in cm⁻¹: 176* (×3), 274* (×3), 294 (×3), 625* (×3). Those marked * are infrared-active. The lowest one's kinetic energy is 58% Sr, 24% Ge and 18% O, and the highest one's 97% O. With the field that a long polar wave brings, the highest frequency in any direction is 760 cm⁻¹, and that vibration's kinetic energy is 86% O and 13% Ge."]}, "run_times": {"this_calculation": ["Our DFT code, HSE06 DFPT Γ-point phonons with their ground state (5 atoms, 256 k-points): 42 s on 16 vCPUs (AMD EPYC).", "Our DFT code, HSE06 single point (5 atoms, 5×5×5 k-mesh): 9 s on 16 vCPUs (Intel Xeon).", "Our DFT code, HSE06 DFPT permittivity and Born charges with their ground state (5 atoms, 5×5×5 k-mesh, 6×6×6 k-mesh for the field's response in a reduced basis, 4×4×4 k-mesh for the exact exchange in that response): 52 s on 16 vCPUs (AMD EPYC).", "Together these used 27 vCPU-minutes."]}}